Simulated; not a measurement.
{"series": "Core levels after a step on β-Si₃N₄(0001) with 6.0 NH₂ and 6.0 NH per nm²: first HfCl₄ binds at N–H and loses Cl as HCl; then NH₃ replaces the grafted group's Cl with NH₂, releasing HCl (three times); and in this step AlL₃ binds at the grafted group's N–H and loses L as HL", "what_changes": "the ligand L", "about": "These values are gathered from the members' own records, and the series may have further members that aren't given here. A pair of members is compared in the methods that have both. The methods disagree on it if two put it in opposite orders, each by more than any stated margin, and it's otherwise too close to tell if one is within that margin. Signs are counted likewise. A percentage is null where the mean size is within the margin. Agreement between methods doesn't show that they're right.", "quantities": [{"quantity": "Hf 4f7/2 binding energy from the clean face's vacuum level, in eV", "methods_and_checks": ["Plane-wave PAW DFT in VASP 6.6.1, as the difference of total energies with and without a core hole, corrected on a surface for the hole's periodic images. Each functional takes the same structure, which r²SCAN+rVV10 in our DFT code relaxed, mostly from a learned potential's proposal. Each element's binding energies are tied to one measured line, so the functionals' agreement on their size shows little, and it's their changes between members that test them. The runs have a frozen core, and on our test molecules r²SCAN's 2p shifts of Al, Si, P and S were on average 6 to 7% larger than all-electron PySCF's, by up to 0.6 eV, and some metals' were off by as large a share or more. A small shift whose initial- and final-state parts nearly cancel can be off by a larger one. A member with unlike atoms of an element gives the sort that its note names. Unless the quantity names an element, that atom can be of another element from one member to the next, as the one that binds comes first. Outside metals each face has its own zero, its vacuum level, so a change of binding energy between faces includes that of their potentials, and spectra wouldn't show it as it stands. Members can differ in their site and coverage, and their own records have the known errors."], "members": [{"member": "Cl (monomer)", "note": "4f7/2 of Hf in AlCl2H6HfN3, bonded to 3 N, and to 4 N of the surface; its sort is unchecked against measurements", "r²SCAN": 19.7, "HSE06": 19.66, "PBEsol": 19.32}, {"member": "Me (monomer)", "note": "4f7/2 of Hf in C2H12AlHfN3, bonded to 3 N, and to 4 N of the surface; its sort is unchecked against measurements", "r²SCAN": 19.58, "HSE06": 19.53, "PBEsol": 19.19}], "agreement": {"margin": 0.1, "all methods": {"on_each_member's_sign": {"agree": 2, "disagree": 0}, "on_each_pair's_order": {"agree": 1, "disagree": 0}}, "HSE06 against r²SCAN": {"on_each_member's_sign": {"agree": 2, "disagree": 0}, "on_each_pair's_order": {"agree": 1, "disagree": 0}, "mean_difference": -0.045, "mean_absolute_difference_as_percent_of_the_mean_size": 0.2, "mean_absolute_difference_in_changes_between_members_as_percent_of_their_mean_size": 8.3}, "PBEsol against r²SCAN": {"on_each_member's_sign": {"agree": 2, "disagree": 0}, "on_each_pair's_order": {"agree": 1, "disagree": 0}, "mean_difference": -0.385, "mean_absolute_difference_as_percent_of_the_mean_size": 2.0, "mean_absolute_difference_in_changes_between_members_as_percent_of_their_mean_size": 8.3}}}, {"quantity": "Al 2p3/2 binding energy from the clean face's vacuum level, in eV", "methods_and_checks": ["Plane-wave PAW DFT in VASP 6.6.1, as the difference of total energies with and without a core hole, corrected on a surface for the hole's periodic images. Each functional takes the same structure, which r²SCAN+rVV10 in our DFT code relaxed, mostly from a learned potential's proposal. Each element's binding energies are tied to one measured line, so the functionals' agreement on their size shows little, and it's their changes between members that test them. The runs have a frozen core, and on our test molecules r²SCAN's 2p shifts of Al, Si, P and S were on average 6 to 7% larger than all-electron PySCF's, by up to 0.6 eV, and some metals' were off by as large a share or more. A small shift whose initial- and final-state parts nearly cancel can be off by a larger one. A member with unlike atoms of an element gives the sort that its note names. Unless the quantity names an element, that atom can be of another element from one member to the next, as the one that binds comes first. Outside metals each face has its own zero, its vacuum level, so a change of binding energy between faces includes that of their potentials, and spectra wouldn't show it as it stands. Members can differ in their site and coverage, and their own records have the known errors."], "members": [{"member": "Cl (monomer)", "note": "2p3/2 of Al in AlCl2H6HfN3, bonded to 2 N and 2 Cl; its sort is unchecked against measurements", "r²SCAN": 78.51, "HSE06": 78.46, "PBEsol": 78.27}, {"member": "Me (monomer)", "note": "2p3/2 of Al in C2H12AlHfN3, bonded to 2 N and 2 C; its sort is unchecked against measurements", "r²SCAN": 76.78, "HSE06": 76.71, "PBEsol": 76.68}], "agreement": {"margin": 0.1, "all methods": {"on_each_member's_sign": {"agree": 2, "disagree": 0}, "on_each_pair's_order": {"agree": 1, "disagree": 0}}, "HSE06 against r²SCAN": {"on_each_member's_sign": {"agree": 2, "disagree": 0}, "on_each_pair's_order": {"agree": 1, "disagree": 0}, "mean_difference": -0.06, "mean_absolute_difference_as_percent_of_the_mean_size": 0.1, "mean_absolute_difference_in_changes_between_members_as_percent_of_their_mean_size": 1.2}, "PBEsol against r²SCAN": {"on_each_member's_sign": {"agree": 2, "disagree": 0}, "on_each_pair's_order": {"agree": 1, "disagree": 0}, "mean_difference": -0.17, "mean_absolute_difference_as_percent_of_the_mean_size": 0.2, "mean_absolute_difference_in_changes_between_members_as_percent_of_their_mean_size": 8.1}}}, {"quantity": "N 1s binding energy from the clean face's vacuum level, in eV", "methods_and_checks": ["Plane-wave PAW DFT in VASP 6.6.1, as the difference of total energies with and without a core hole, corrected on a surface for the hole's periodic images. Each functional takes the same structure, which r²SCAN+rVV10 in our DFT code relaxed, mostly from a learned potential's proposal. Each element's binding energies are tied to one measured line, so the functionals' agreement on their size shows little, and it's their changes between members that test them. The runs have a frozen core, and on our test molecules r²SCAN's 2p shifts of Al, Si, P and S were on average 6 to 7% larger than all-electron PySCF's, by up to 0.6 eV, and some metals' were off by as large a share or more. A small shift whose initial- and final-state parts nearly cancel can be off by a larger one. A member with unlike atoms of an element gives the sort that its note names. Unless the quantity names an element, that atom can be of another element from one member to the next, as the one that binds comes first. Outside metals each face has its own zero, its vacuum level, so a change of binding energy between faces includes that of their potentials, and spectra wouldn't show it as it stands. Members can differ in their site and coverage, and their own records have the known errors."], "members": [{"member": "Cl (monomer)", "note": "1s of N in AlCl2H6HfN3, bonded to 2 H, Al and Hf; its sort is unchecked against measurements", "r²SCAN": 402.48, "HSE06": 402.51, "PBEsol": 402.48}, {"member": "Me (monomer)", "note": "1s of N in C2H12AlHfN3, bonded to 2 H, Al and Hf; its sort is unchecked against measurements", "r²SCAN": 402.2, "HSE06": 402.22, "PBEsol": 402.21}], "agreement": {"margin": 0.1, "all methods": {"on_each_member's_sign": {"agree": 2, "disagree": 0}, "on_each_pair's_order": {"agree": 1, "disagree": 0}}, "HSE06 against r²SCAN": {"on_each_member's_sign": {"agree": 2, "disagree": 0}, "on_each_pair's_order": {"agree": 1, "disagree": 0}, "mean_difference": 0.025, "mean_absolute_difference_as_percent_of_the_mean_size": 0.0, "mean_absolute_difference_in_changes_between_members_as_percent_of_their_mean_size": 3.6}, "PBEsol against r²SCAN": {"on_each_member's_sign": {"agree": 2, "disagree": 0}, "on_each_pair's_order": {"agree": 1, "disagree": 0}, "mean_difference": 0.005, "mean_absolute_difference_as_percent_of_the_mean_size": 0.0, "mean_absolute_difference_in_changes_between_members_as_percent_of_their_mean_size": 3.6}}}, {"quantity": "shift from the substrate's own line, of a surface atom that the species has changed, in eV", "methods_and_checks": ["Plane-wave PAW DFT in VASP 6.6.1, as the difference of total energies with and without a core hole, corrected on a surface for the hole's periodic images. Each functional takes the same structure, which r²SCAN+rVV10 in our DFT code relaxed, mostly from a learned potential's proposal. Each element's binding energies are tied to one measured line, so the functionals' agreement on their size shows little, and it's their changes between members that test them. The runs have a frozen core, and on our test molecules r²SCAN's 2p shifts of Al, Si, P and S were on average 6 to 7% larger than all-electron PySCF's, by up to 0.6 eV, and some metals' were off by as large a share or more. A small shift whose initial- and final-state parts nearly cancel can be off by a larger one. A member with unlike atoms of an element gives the sort that its note names. Unless the quantity names an element, that atom can be of another element from one member to the next, as the one that binds comes first. Outside metals each face has its own zero, its vacuum level, so a change of binding energy between faces includes that of their potentials, and spectra wouldn't show it as it stands. Members can differ in their site and coverage, and their own records have the known errors."], "members": [{"member": "Cl (monomer)", "note": "1s of surface N bonded to 2 Si, and to Hf of the species; its sort is unchecked against measurements", "r²SCAN": -0.81, "HSE06": -0.77, "PBEsol": -0.74}, {"member": "Me (monomer)", "note": "1s of surface N bonded to 2 Si, and to Hf of the species; its sort is unchecked against measurements", "r²SCAN": -0.85, "HSE06": -0.82, "PBEsol": -0.79}], "agreement": {"margin": 0.1, "all methods": {"on_each_member's_sign": {"agree": 2, "disagree": 0}, "on_each_pair's_order": {"agree": 0, "disagree": 0, "too_close_to_tell": 1}}, "HSE06 against r²SCAN": {"on_each_member's_sign": {"agree": 2, "disagree": 0}, "on_each_pair's_order": {"agree": 0, "disagree": 0, "too_close_to_tell": 1}, "mean_difference": 0.035, "mean_absolute_difference_as_percent_of_the_mean_size": 4.2, "mean_absolute_difference_in_changes_between_members_as_percent_of_their_mean_size": null}, "PBEsol against r²SCAN": {"on_each_member's_sign": {"agree": 2, "disagree": 0}, "on_each_pair's_order": {"agree": 0, "disagree": 0, "too_close_to_tell": 1}, "mean_difference": 0.065, "mean_absolute_difference_as_percent_of_the_mean_size": 7.8, "mean_absolute_difference_in_changes_between_members_as_percent_of_their_mean_size": null}}}]}